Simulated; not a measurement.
{"formula": "SmFe3(BO3)4", "space_group": "R32", "property": "effective masses", "method": {"name": "r²SCAN+U without spin–orbit coupling or phonons, as the bare bands' conductivity masses, averaged over each edge's carriers at 300 K", "program": "Our DFT code and BoltzTraP2 26.3.1"}, "notes": ["A carrier's mass is the harmonic mean over directions.", "The distance to the next band is the least at one k-point, among the states within 0.1 eV of the edge.", "Real 4f levels, which are left out, can lie within the gap, and then take the place of a band edge.", "The moments are held in their order, which a real crystal may have lost at 300 K. Another order, even of nearly the same energy, can halve or double a heavy mass.", "These masses can depend strongly on the U, and with the same U two codes differed by a quarter in one of our tests. Real carriers in such a crystal may hop as small polarons, which are left out.", "The remaining notes are on the crystal's structure and ground state.", "Sm is calculated as trivalent, with its 4f electrons held in the core, so their moment and levels are left out. Its PAW file is pslibrary's, regenerated with an added f projector that was set by agreement with VASP.", "Sm's empty 4f level may really lie below the conduction band, and narrow the gap.", "In our tests on oxides, the gap in r²SCAN with a U missed measured ones by 0.5 eV on average, and was about as often too wide as too narrow.", "r²SCAN+U can choose the wrong magnetic order, or give one to a crystal that really has none."], "caution": "Some of these results are doubtful; see the notes after them.", "structure": {"cell": {"a": 9.59, "c": 7.614}, "sites": [["Sm", "3a", 0, 0, 0], ["Fe", "9d", 0.4509, 0, 0], ["B", "3b", 0, 0, 0.5], ["B", "9e", 0.5517, 0, 0.5], ["O", "9e", 0.1437, 0, 0.5], ["O", "9e", 0.4083, 0, 0.5], ["O", "18f", 0.0241, 0.8119, 0.1835]], "relaxed_in": "r²SCAN+U (U = 2.5 eV on Fe)", "starting_structure": "a measured one from the Crystallography Open Database"}, "values": {"electron_mass_mₑ": 33, "electron_masses_by_direction_mₑ": {"in the ab plane": 32, "along c": 34}, "electron_density_of_states_mass_mₑ": 21, "effective_density_of_conduction_states_at_300_K_per_cm3": 2.3e+21, "distance_to_the_next_conduction_band_of_its_spin_eV": 0.0, "hole_mass_mₑ": 3.4, "hole_masses_by_direction_mₑ": {"in the ab plane": 3.0, "along c": 4.5}, "hole_density_of_states_mass_mₑ": 3.4, "effective_density_of_valence_states_at_300_K_per_cm3": 1.6e+20, "distance_to_the_next_valence_band_of_its_spin_eV": 0.18}, "ground_state": {"method": "r²SCAN+U", "program": "our DFT code", "energy_above_hull_meV_per_atom": 16, "magnetic_order_without_4f_moments": "antiferromagnetic"}, "notes_on_the_results": {"notes": ["The magnetic cell is twice as large as the crystal's primitive cell. That folds the bands, so the next band can be the same one, brought from another wavevector.", "The remaining notes are on the crystal's structure and ground state.", "Learned potentials relaxed some other structures of this formula and put them higher, and DFT didn't calculate them, so one may still be lower."], "on_the_method": {"known_error": "We have no test on magnets or on bands as narrow as its electrons' and holes', whose masses depend strongly on the functional and the U, and whose real carriers often hop as small polarons."}}, "run_times": {"this_property": ["Our DFT code, r²SCAN+U single point with band energies, 5 runs (40 atoms, 108 k-points, spin-polarised): from 39 s (bands at 26 k-points) to 4.0 min (bands at 320 k-points) on 16 vCPUs (AMD EPYC), summing to 12 min.", "BoltzTraP2, band interpolation and Boltzmann transport (40 atoms, 32 bands, 237 irreducible k-points): 9 s on 4 vCPUs (AMD EPYC).", "Together these used 3.3 vCPU-hours."]}}